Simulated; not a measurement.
{"formula": "Ni5CoSe12", "space_group": "C2/m", "property": "relaxed structure and formation energy", "method": {"name": "r²SCAN+rVV10", "program": "dft", "known_error": "On layered crystals in our tests, it missed measured formation enthalpies by 0.08 eV per atom and volumes by 1.9% on average. Its competing phases and elements may have used any of our builds. Put on one zero, their energies agreed within 0.13 meV per atom in nine of ten, but about one magnetic run in fifty ended in another state."}, "notes": ["A learned potential took the relaxation's first steps, and DFT finished it. No distortion of lower symmetry was looked for, except any that an order of spins or orbitals brings, so the crystal may be unstable against one.", "The hull is built from a list of measured and predicted phases of these elements, in the same method. Most of those were relaxed by a learned potential and then loosely by DFT, which in a few left the potential's cell as it was.", "In our tests the cohesive energies of 22 transition metals missed by 0.4 eV per atom on average, and a compound carries its elements' errors in proportion.", "The states at the Fermi level are averaged over about 0.1 eV.", "A label such as Ni1 counts that element's sites, in the structure's order.", "The formation energy is relative to ferromagnetic fcc Ni, ferromagnetic fcc Co (lower in r²SCAN+rVV10 than its usual form) and trigonal Se.", "Our list of phases has no other structure of this formula, so none was compared."], "structure": {"cell": {"a": 6.101, "b": 10.562, "c": 10.606, "beta": 100.95}, "sites": [["Ni", "2a", 0, 0, 0], ["Ni", "4g", 0, 0.3334, 0], ["Ni", "4h", 0, 0.1667, 0.5], ["Co", "2d", 0, 0.5, 0.5], ["Se", "4i", 0.1298, 0, 0.3838], ["Se", "4i", 0.2946, 0, 0.8819], ["Se", "8j", 0.1278, 0.3341, 0.3838], ["Se", "8j", 0.206, 0.1665, 0.1183]], "relaxed_in": "r²SCAN+rVV10", "before_relaxation": {"source": "a calculated one from the Alexandria database", "space_group": "C2/m", "cell": {"a": 6.186, "b": 10.753, "c": 10.662, "beta": 102.44}, "sites": [["Ni", "2a", 0, 0, 0], ["Ni", "4g", 0, 0.3334, 0], ["Ni", "4h", 0, 0.1668, 0.5], ["Co", "2d", 0, 0.5, 0.5], ["Se", "4i", 0.1258, 0, 0.385], ["Se", "4i", 0.2906, 0, 0.8825], ["Se", "8j", 0.1211, 0.3347, 0.3846], ["Se", "8j", 0.21, 0.1666, 0.1177]]}}, "values": {"formation_energy_eV_per_atom": -0.338, "energy_above_hull_meV_per_atom": 11, "cohesive_energy_eV_per_atom": 3.78, "band_gap_eV": 0.0, "states_at_fermi_level_per_eV_per_atom": 0.29, "unenhanced_sommerfeld_coefficient_mJ_per_K2_per_mol_of_atoms": 0.68, "density_g_per_cm3": 6.43, "volume_Å3_per_atom": 18.64, "magnetic_order": "none", "dimensions_of_bonding": 2, "is_polar": false, "nearest_neighbours_Å": {"Co–Se": 2.36, "Ni–Se": 2.37}, "neighbours": {"Ni1, Ni2 and Ni3": "6 Se at 2.37 to 2.38 Å [NiSe₆ octahedron, angles 83 to 96°]", "Co": "6 Se at 2.36 Å [CoSe₆ octahedron, angles 84 to 96°]", "Se1 and Se3": "1 Co at 2.36 Å and 2 Ni at 2.37 Å", "Se2 and Se4": "3 Ni at 2.37 to 2.38 Å"}, "shortest_distances_of_other_pairs_Å": {"Ni–Ni": 3.52, "Ni–Co": 3.52}, "lowest_mixture_of_other_formulas": [{"formula": "NiSe2", "space_group": "Pa-3", "share_of_atoms": 0.833, "formation_energy_eV_per_atom": -0.346, "structure_is_from": "the Materials Project"}, {"formula": "CoSe2", "space_group": "Pnnm", "share_of_atoms": 0.167, "formation_energy_eV_per_atom": -0.363, "structure_is_from": "the Materials Project"}], "energy_above_that_mixture_meV_per_atom": 11}, "notes_on_the_results": {"notes": ["Through their 6 Se, Ni1 and Ni2 each share edges with 6 Ni. Through its 6 Se, Ni3 shares edges with 3 Ni and 3 Co. Through its 6 Se, Co shares edges with 6 Ni.", "The strongest bonds, judged by their lengths, form layers, and the shortest contact between those is Se–Se at 3.43 Å.", "The relaxed crystal is itself among the listed phases, one from Alexandria.", "No lower state came from starting with parallel or opposed spins."]}, "run_times": {"relaxation_and_ground_state": ["The learned potential PET-OMat, first guess at the structure, which DFT may not use (18 atoms): 7 s on 4 vCPUs (AMD EPYC).", "r²SCAN+rVV10 single point, 30 runs: from 16 s (18 atoms, 144 k-points, light settings) to 93 s (36 atoms, 60 k-points, spin-polarised, light settings) on 16 vCPUs (Intel Xeon), summing to 23 min.", "r²SCAN+rVV10 relaxation, 2 runs (18 atoms): 41 s (120 k-points, 6 steps) and 74 s (320 k-points, 4 steps) on 16 vCPUs (Intel Xeon).", "r²SCAN+rVV10 single point with band energies (18 atoms, 135 k-points, bands at 203 k-points): 65 s on 16 vCPUs (Intel Xeon).", "Together these used 7.0 vCPU-hours."]}}